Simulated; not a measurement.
{"formula": "NH6PO4", "space_group": "I-42d", "property": "vacancy", "of": {"defect": "H vacancy", "charge": 0}, "method": {"name": "r²SCAN supercell, relaxed in a fixed cell", "program": "dft", "known_error": "In 25 pure metals the vacancy's energy was 0.3 eV from the measured one on average and up to 1.1 eV off, and five vacancies other than O's in compounds with a gap were 0.2 to 1.1 eV too low; no alloy or metallic compound was checked, and of magnetic compounds only two oxides, whose O vacancies were 0.3 and 0.9 eV too high."}, "notes": ["Only the neutral defect was calculated, though in a crystal with a gap a charged one may cost less.", "An element's sites are numbered in the order in which the structure lists them.", "The remaining notes are on the crystal's structure and ground state.", "The gap in r²SCAN is typically 20 to 30% too narrow, by our tests."], "values": {"formation_energy_with_its_atom_put_in_its_element_eV": null, "element_as": null, "change_of_net_moment_muB": null}, "structure": {"cell": {"a": 7.371, "c": 7.633}, "sites": [["N", "4a", 0, 0, 0], ["H", "8d", 0.3551, 0.25, 0.125], ["H", "16e", 0.0185, 0.6136, 0.3264], ["P", "4b", 0, 0, 0.5], ["O", "16e", 0.0881, 0.6493, 0.8632]], "relaxed_in": "r²SCAN", "starting_structure": "a calculated one from the Materials Project"}, "ground_state": {"method": "r²SCAN", "program": "dft", "energy_above_hull_meV_per_atom": 6, "magnetic_order": "none"}, "notes_on_the_results": {"notes": ["Its energy isn't settled. The crystal itself has a lower form, into which the defect lets it relax. With the atom put back, the supercell of 96 atoms relaxes to 4 meV per atom under the crystal, or 0.41 eV in all. There H has moved furthest, by 0.26 Å, and to within 0.1 Å the space group is P1. In a supercell of 96 atoms that repeats every 10.4 Å, the calculation gave 3.02 eV for the vacancy on H2, against H₂ molecules. The vacancy is set against the supercell relaxed without it, which lies 0.41 eV under the undistorted crystal. The cell's net moment changed by 1.00 μB. A lone vacancy's energy in this crystal may be very different, so nothing here counts as a value. A learned potential (PET-OMat) finds the crystal itself ready to distort, as DFT does, so DFT started from the undistorted crystal. Other minima weren't looked for, and one may be lower.", "The remaining notes are on the crystal's structure and ground state.", "The crystal lies 6 meV per atom above another structure of this formula, one from the Materials Project in space group Fdd2, made of separate H₂PO₄ and NH₄ groups."]}, "run_times": {"this_property": ["The learned potential PET-OMat, relaxations of a supercell with a vacancy (95 atoms, 2 defect positions): 3.1 min on 16 vCPUs (AMD EPYC).", "r²SCAN relaxation in a fixed cell, 5 runs (2×2×2 k-mesh): from 23 s (96 atoms, 7 steps) to 49 s (95 atoms, spin-polarised, 10 steps) on 16 vCPUs (AMD EPYC), summing to 2.8 min.", "r²SCAN single point, 7 runs: from 17 s (95 atoms, 2×2×2 k-mesh, spin-polarised) to 53 s (95 atoms, 3×3×3 k-mesh, spin-polarised) on 16 vCPUs (AMD EPYC), summing to 3.4 min.", "r²SCAN single point, 2 runs (24 atoms): 9 s (32 k-points) and 10 s (108 k-points) on 4 vCPUs (AMD EPYC).", "Together these used 2.5 vCPU-hours.", "Its runs, timed or not, include those on the perfect crystal, but not any shared ones behind its element's energy."]}}